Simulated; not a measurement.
{"formula": "TiTa2S4", "space_group": "C2/m", "property": "magnetic moments under pressure", "method": {"name": "r²SCAN, from cells of slightly less and more volume with the shape and atoms relaxed, at 0 K", "program": "dft", "known_error": "In our tests of r²SCAN on three strongly magnetic metals, the net moment's fall with pressure was within 12% of the measured one in two of them, but three times too small in YFe₂, and in 29 crystals whose d ln m/d ln V was 1 or more, another meta-GGA found no magnetic order in half, and typically differed by a factor of two in the rest."}, "notes": ["The values leave out spin–orbit coupling.", "The remaining notes are on the crystal's structure and ground state.", "Without a U, r²SCAN can turn an insulating sulfide or selenide with moments into a metal, as r²SCAN did GaV₄S₈ in our tests, though most such metals had no gap in HSE06 either.", "r²SCAN can give a metal moments that are too large, or that the real one lacks, and can choose the wrong order."], "caution": "The crystal's structure or ground state is in some doubt; see the notes after the results.", "values": {"log_moment_slope_with_log_volume": 1.36, "hydrostatic_bulk_modulus_GPa": 109}, "structure": {"cell": {"a": 13.35, "b": 3.343, "c": 6.029, "beta": 114.57}, "sites": [["Ti", "2a", 0, 0, 0], ["Ta", "4i", 0.2581, 0, 0.316], ["S", "4i", 0.1059, 0, 0.4451], ["S", "4i", 0.361, 0, 0.0203]], "relaxed_in": "r²SCAN", "starting_structure": "a guess, made by putting other elements into a known structure and scaling its cell"}, "ground_state": {"method": "r²SCAN", "program": "dft", "energy_above_hull_meV_per_atom": 73, "magnetic_order": "antiferromagnetic", "kind_of_order_is_decided_in_this_method": false}, "notes_on_the_results": {"notes": ["With 2% less and more volume (steps of 0.02 in ln V), and the shape and atoms relaxed, in the same magnetic order, the pressure changes by +2.31 and −2.07 GPa, which is a bulk modulus of 109 GPa. Each 1% of volume changes a by 0.42%, b by 0.33% and c by 0.29%, and the angles too.", "The integral of the spin density's size, which is 0.20 μB per atom, changes by −2.60% when squeezed and by +2.85% when stretched, so d ln m/d ln V is 1.36.", "The remaining notes are on the crystal's structure and ground state.", "The magnetic order is undecided, since the lowest states are too close to rank with confidence.", "In its magnetic order, a distortion shifts atoms by up to 0.09 Å, which is averaged out in the structure that is given."]}, "run_times": {"this_property": ["r²SCAN relaxation in a fixed cell, 9 runs (28 atoms, 192 k-points, spin-polarised): from 94 s (3 steps) to 3.7 min (5 steps) on 16 vCPUs (AMD EPYC), summing to 28 min."]}}